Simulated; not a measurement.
{"step": "SiF* + H* → HF* + Si*", "face": "Mo₃Si(110)", "about": "Part of a network of reactions for the thermal atomic layer deposition of Mo3Si on itself. The slab was cut from the crystal at rev-vdW-DF2's lattice (a = 4.891 Å), and is 6.7 Å thick, with its lowest 44% of atoms held and Si outermost. In rev-vdW-DF2 it had the lowest surface energy of 15 endings of 5 low-index faces that aren't polar, each in its smallest cell, at chemical potentials midway between those of the film's equilibria with its two neighbouring solids. In rev-vdW-DF2's tests of this slab with Cl, CO and an adatom, a finer k-mesh than the energies' moved an energy of adsorption by up to 0.008 eV (0.5%), a wider cell (where the site was the same) by 0.005 eV (0.3%), and more held layers by 0.05 eV (3.1%), where the percentages are of those energies' mean size.", "method": "Plane-wave PAW DFT in our DFT code. rev-vdW-DF2 made the structures and vibrations, from starts that learned potentials proposed, and r²SCAN+rVV10, optB88-vdW and RPBE are single points on those structures. optB88-vdW is close kin to rev-vdW-DF2, so their agreement shows little, and RPBE has no dispersion, so it binds large fragments too weakly. A star marks what is adsorbed. Each fragment is alone in its cell on a clean face, where a film that grows is crowded and rough. Energies are electronic, with no zero-point energy unless they say so. The slab is Mo48Si24, with its lowest 32 atoms held, in a cell of 1.35 nm² by 22.5 Å, with a dipole correction. Its k-mesh is 2×2 shifted for structures and 3×3 shifted for energies, which are extrapolated from a Gaussian smearing of 0.2 eV. Each energy had a search for lower electronic states. rev-vdW-DF2's also tested for a magnet, and the other methods have spin only where it found one. Wavenumbers are with the slab held still, so by the reduced mass the stretch of a bond to one of its atoms is too low, by up to about half where that atom is much the lighter. Reactants and products are each at their lowest found, and apart, from runs that aren't among those timed here. Atoms count as bonded within 1.22 times the sum of their covalent radii plus 0.1 Å, and hollows of different stacking aren't told apart.", "search": "The learned potential PET-MAD began 18 scans and 40 guesses with the bonds half made, and refined the lowest, which it also tried at 24 other places. Another learned potential climbed from 32 copies of the lowest tops. DFT tried 3 of the lowest paths, and a lower one may exist. Moves between sites and conformers are taken to be faster than the step. One calculator jumped between all these structures, which is the likely cause of any warning on its trajectory's energy.", "known_errors": ["Against 15 barriers of small molecules on Ru, Rh, Ir and NiAl, derived from measurements (three are those of functionals that match molecular beams, one of them RPBE), the mean absolute error was 0.41 eV (46% of the mean size) in rev-vdW-DF2, 0.50 (55%) in r²SCAN+rVV10, 0.35 (39%) in optB88-vdW and 0.16 (18%) in RPBE. On average rev-vdW-DF2 put the 7 from the gas 0.56 eV (77%) too low, the 5 splittings on the surface 0.29 eV (31%) too low and the 3 recombinations 0.28 eV (22%) too high. In rev-vdW-DF2, 29 differences between them of over 0.2 eV (0.87 on average) were 58% off, and 86% had the right sign. So rev-vdW-DF2 missed our pass mark (0.2 eV and 25%, with differences under 50% off and 85% right in sign). RPBE met it. Trends between faces are barely tested. No measured case had a halogen, a precursor or a large ligand, or was on Mo or a silicide.", "A random 162 steps were searched again on PET-MAD alone, about three times as hard and from another seed. In rev-vdW-DF2 its top was over 0.1 eV lower (about 14% of a typical barrier) in 24, and that much higher in 11. Only 10 of the lower ones were converged saddles that lead to the products, and those were at most 0.5 eV lower.", "As a test of the program alone, VASP made r²SCAN+rVV10 single points on the same structures for 1099 steps of smaller fragments without spin. Its barriers differed from our DFT code's by a mean 0.004 eV (0.6% of their mean size), and by at most 0.03."], "outcome": "The top is a saddle that was converged on DFT's forces, with a negative curvature along its mode. DFT relaxations from its two sides gave the structures before and after it. Those could stop at 0.05 eV/Å, so either may be a shelf and no true minimum.", "top_above_the_reactants_eV": {"rev-vdW-DF2": 1.73, "r²SCAN+rVV10": 1.96, "optB88-vdW": 1.78, "RPBE": 1.75, "range": "0.23 eV, 13% of their mean size (0.23 eV without RPBE)"}, "reaction_energy_eV": {"rev-vdW-DF2": 0.96, "r²SCAN+rVV10": 1.06, "optB88-vdW": 1.01, "RPBE": 0.91, "range": "0.15 eV, 15% of their mean size (0.10 eV without RPBE)", "signs": "agree"}, "rates": {"about": "By transition-state theory, at kT/h over the highest in free energy of the top and the two sides, with no tunnelling, diffusion or count of equivalent paths. Where two fragments meet, a constant is per site, and is to be multiplied by both coverages. The adsorbate's atoms vibrate harmonically on a rigid slab, with imaginary modes and those under 50 cm⁻¹ raised to that, which understates the entropy of what is loosely bound.", "°C": [200, 300, 400], "forward": {"rev-vdW-DF2_zero_point_change_to_the_top_eV": -0.11, "rev-vdW-DF2_prefactor_over_the_top_at_300_°C_per_s": "1.6e+13", "log10_rate_constant_per_s": {"rev-vdW-DF2": [-4.2, -1.1, 1.1], "r²SCAN+rVV10": [-6.6, -3.1, -0.6], "optB88-vdW": [-4.7, -1.5, 0.8], "RPBE": [-4.4, -1.2, 1.0], "range": [2.4, 2.0, 1.7], "range_without_RPBE": [2.4, 2.0, 1.7]}}, "backward": {"rev-vdW-DF2_zero_point_change_to_the_top_eV": -0.12, "rev-vdW-DF2_prefactor_over_the_top_at_300_°C_per_s": "4.7e+11", "log10_rate_constant_per_s": {"rev-vdW-DF2": [4.8, 6.0, 6.8], "r²SCAN+rVV10": [3.3, 4.8, 5.8], "optB88-vdW": [4.8, 6.0, 6.8], "RPBE": [4.1, 5.4, 6.3], "range": [1.5, 1.2, 1.0], "range_without_RPBE": [1.5, 1.2, 1.0]}}}, "in_rev-vdW-DF2": {"apart": {"SiF*": "Si to 2 Mo and 2 Si", "H*": "H to 3 Mo", "HF*": "no bond to the slab", "Si*": "Si to 3 Mo and 1 Si"}, "along_the_path": {"before": {"eV_against_the_top_on_the_structures_mesh": -1.58, "parting_F1–Si2_Å": 1.62, "forming_F1–H3_Å": 3.08, "bonded": "Si to 3 Mo and 3 Si; H to 1 Si"}, "top": {"eV_against_the_top_on_the_structures_mesh": 0.0, "parting_F1–Si2_Å": 2.01, "forming_F1–H3_Å": 1.18, "bonded": "Si to 3 Mo and 2 Si; H to 1 Si"}, "after": {"eV_against_the_top_on_the_structures_mesh": -0.73, "parting_F1–Si2_Å": 3.43, "forming_F1–H3_Å": 0.95, "bonded": "Si to 3 Mo and 2 Si"}}, "at_the_top": {"bonds_to_the_slab_Å": {"Si2–Si(s)": [2.36, 2.84], "Si2–Mo(s)": [2.53, 2.78, 2.97], "H3–Si(s)": [1.81]}, "own_bonds_Å": {"F1–Si2": 2.01, "F1–H3": 1.18}, "bader_charge_e": -0.16, "bader_charges_e": {"F1": -0.74, "Si2": 0.28, "H3": 0.3}, "work_function_eV": {"clean": 4.7, "with_it": 4.91}, "d_band_centre_of_the_bonded_atoms_when_clean_eV": -0.36, "largest_move_of_a_slab_atom_Å": 0.13, "wavenumbers_cm-1": "1102i 71 118 190 257 301 483 640 1040", "structure_Å": "F1 0.00 0.00 2.30; Si2 1.11 -1.03 0.97; H3 -0.96 -0.16 1.64; Mo(s) 0.52 -0.07 -1.57; Mo(s) 2.52 -1.50 -1.60; Mo(s) 0.11 -2.79 -0.55; Si(s) 2.55 0.65 0.13; Si(s) -1.59 -0.84 0.08"}}, "run_times": ["a search for a fragment's poses with the learned potential PET-MAD (74 atoms): 158 s on 16 vCPUs (AMD EPYC).", "a search for a step's saddles with the learned potential PET-MAD (75 atoms): 1,428 s on 16 vCPUs (AMD EPYC).", "rev-vdW-DF2 search for a saddle and its ends in our DFT code, with the learned potential PET-MAD choosing the steps, 2 runs (75 atoms): 396 to 841 s each on 16 vCPUs (AMD EPYC).", "rev-vdW-DF2 relaxation of a slab in our DFT code (72 atoms): 31 s on 16 vCPUs (AMD EPYC).", "rev-vdW-DF2 single point on a slab in our DFT code, with a search for lower electronic states, 3 runs (72 to 75 atoms): 19 to 285 s each on 16 vCPUs (AMD EPYC).", "r²SCAN+rVV10 single point on a slab in our DFT code, with a search for lower electronic states, 2 runs (72 to 75 atoms): 95 to 179 s each on 16 vCPUs (AMD EPYC).", "optB88-vdW single point on a slab in our DFT code, with a search for lower electronic states, 2 runs (72 to 75 atoms): 30 to 77 s each on 16 vCPUs (AMD EPYC).", "RPBE single point on a slab in our DFT code, with a search for lower electronic states, 2 runs (72 to 75 atoms): 37 to 39 s each on 16 vCPUs (AMD EPYC).", "searches for saddles and their ends with a learned potential, and not DFT (75 atoms): 17 s on one shared H100.", "rev-vdW-DF2 force constants of an adsorbate by finite differences in our DFT code (75 atoms): 312 s on 16 vCPUs (AMD EPYC)."]}